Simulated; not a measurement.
{"material": "P6₃/mmc Ti₃AlC₂(0001) on P-42₁c Pd₄Se(001)", "family": "joints between two conductors", "design": {"substrate": "Pd4Se", "film": "Ti3AlC2", "fit": 1}, "method": "One abrupt interface between two stoichiometric slabs in vacuum, at 0 K, with the film strained to the substrate. Indices are on the axes of each space group's standard setting. Each crystal was relaxed beforehand in r²SCAN+rVV10 in VASP. The learned potential PET-MAD ranked its faces and endings, and with D3 chose the arrangement, and but for magnetic metals and some other magnets set the film's thinning and inner displacements and each slab's far face, which DFT holds as they are. r²SCAN+rVV10 in our DFT code (PAW, 480 eV, dipole correction) relaxed up to 6 Å on each side of the interface, and the same atoms of each slab alone, for up to three pairs of endings. The values are those of the pair with the highest work of separation less the cost of its two cuts, which is the potential's less what the bare slabs gain in DFT.", "check_against_measurements": {"summary": "The works were compared with published values for 30 pairs. The 6 pairs of solid elements, whose values rest on estimated surface energies, were 0.27 J/m² off (root mean square), but the 24 of a metal on a carbide, nitride or boride, mostly measured as liquid drops and then raised by 28% (the median by which the solid metals' calculated surface energies exceed their liquids' measured surface tensions), were 1.3 J/m² too high on average, and their differences hardly beat predicting none (1.15 against 1.26 J/m²). The work functions of 41 faces, nearly all of elements, were 0.31 eV off, and 0.11 eV too low on average. Works between other compounds, and the distance, are unchecked. About a fifth of the library was added after this comparison: most of its magnets, ordered alloys and semimetals, every crystal of over 24 atoms, and those with Pr, Nd or a noble gas.", "properties": {"work of separation": {"bar": "missed, with an error in a change of 1.18 J/m², against a bar of 0.45 and 1.44 for predicting no change", "least_change_taken_as_resolved": "1.45 J/m²"}, "contact potential": {"bar": "missed, with an error in a change of 0.41 eV, against a bar of 0.30 and 0.82 for predicting no change", "least_change_taken_as_resolved": "0.45 eV"}}}, "warnings": ["Nothing tests how far the two crystals would react in time, or whether this interface could be grown. Other faces, endings or oxygen contents can give very different values."], "caution": "Some of these results are doubtful; see the notes after them.", "substrate": {"formula": "Pd4Se", "space_group": "P-42_1c", "lattice_lengths_A": [5.255, 5.255, 5.677], "face": "(001)", "cells_in_the_ending": 1, "outer_planes_before_relaxing": "Pd₂, Pd₂ at 1.1 Å, Se at 2.0 Å, Pd₂ at 2.8 Å", "on_the_relaxed_bare_face": "each element's outermost atom lies at a depth of 0.0 Å for Pd and 1.7 Å for Se", "bare_work_function_eV": 4.76}, "film": {"formula": "Ti3AlC2", "space_group": "P6_3/mmc", "lattice_lengths_A": [3.067, 3.067, 18.604], "face": "(0001)", "cells_in_the_ending": 1, "outer_planes_before_relaxing": "Ti, C at 1.1 Å, Ti at 2.4 Å", "on_the_relaxed_bare_face": "each element's outermost atom lies at a depth of 0.0 Å for Ti, 1.0 Å for C and 6.9 Å for Al", "note": "The lattice lengths are the unstrained crystal's, and the bare levels the strained film's.", "bare_work_function_eV": 4.76}, "fit": "10 cells of Ti₃AlC₂(0001) on 3 of Pd₄Se(001), with [1-100] along [100], in 82.8 Å² and 195 atoms; the film is strained by +2.8% and −1.1% in the plane and −0.4% along its normal", "values": {"work_of_separation_J_per_m2": 4.98, "shortest_distance_across_A": 2.58, "contact_potential_eV": -0.0}, "standard_errors": {}, "definitions": {"work_of_separation_J_per_m2": "The energy to part the interface into two relaxed slabs, with the film still strained.", "shortest_distance_across_A": "The shortest distance between an atom of the substrate and one of the film.", "contact_potential_eV": "The film's work function less the substrate's, on the bare faces that join."}, "search": ["the learned potential PET-MAD, with D3's dispersion, relaxed 48 placings of 6 pairs of endings, and has a work of separation of 5.34 J/m² for this one", "Pd₄Se ends, before relaxing and in one cell of its face, in Pd₂, Pd₂ at 1.1 Å, Se at 2.0 Å, Pd₂ at 2.8 Å", "Ti₃AlC₂ ends, before relaxing and in one cell of its face, in Ti, C at 1.1 Å, Ti at 2.4 Å"], "other_endings": ["in the same DFT with Ti₃AlC₂ ending in Al, Ti at 2.3 Å, which ranks 0.18 J/m² behind: contact potential −0.34 eV and work of separation 4.81 J/m², with a bare work function of 4.43 eV for Ti₃AlC₂ and Al–Pd nearest across (its joined cell's furthest atom, of Pd, moved 1.58 Å; less sure, for a rearranged joined cell)", "in the same DFT with Pd₄Se ending in Pd₂, Se at 0.9 Å, Pd₂ at 1.8 Å, Pd₂ at 2.8 Å, which ranks 0.73 J/m² behind: contact potential −0.31 eV and work of separation 4.36 J/m², with a bare work function of 5.07 eV for Pd₄Se and Ti–Se nearest across (its joined cell's furthest atom, of Pd, moved 1.80 Å; less sure, for a rearranged joined cell and a rearranged bare slab)"], "bonding": "shortest distance across 2.58 Å (Ti–Pd, the film's atom first); contacts within 1.17 times their covalent radii and 0.7 Å of both atoms' shortest: Ti–Pd 39.8 per nm² at 2.58–3.28 Å", "structure": {"cell_A": [[5.255, 0.0, 0.0], [0.0, 15.765, 0.0], [0.0, 0.0, 44.8]], "symbols": "Se Pd Pd Pd Pd Se Pd Pd Pd Pd Se Pd Pd Pd Pd Se Pd Pd Pd Pd Se Pd Pd Pd Pd Se Pd Pd Pd Pd Se Pd Pd Pd Pd Se Pd Pd Pd Pd Se Pd Pd Pd Pd Se Pd Pd Pd Pd Se Pd Pd Pd Pd Se Pd Pd Pd Pd Se Pd Pd Pd Pd Se Pd Pd Pd Pd Se Pd Pd Pd Pd Al Ti C Ti C Ti Al Ti C Ti C Ti Al Ti C Ti C Ti Al Ti C Ti C Ti Al Ti C Ti C Ti Al Ti C Ti C Ti Al Ti C Ti C Ti Al Ti C Ti C Ti Al Ti C Ti C Ti Al Ti C Ti C Ti Al Ti C Ti C Ti Al Ti C Ti C Ti Al Ti C Ti C Ti Al Ti C Ti C Ti Al Ti C Ti C Ti Al Ti C Ti C Ti Al Ti C Ti C Ti Al Ti C Ti C Ti Al Ti C Ti C Ti Al Ti C Ti C Ti", "substrate_atoms": 75, "positions_from_the_learned_potential_A": [[2.63, 2.63, 6.74], [3.78, 0.74, 7.76], [1.49, 4.53, 7.76], [1.2, 1.9, 8.6], [4.06, 3.37, 8.6], [5.25, 0.0, 9.6], [1.96, 4.01, 10.48], [3.3, 1.25, 10.48], [4.58, 3.84, 11.53], [0.68, 1.41, 11.52], [2.63, 2.63, 12.41], [3.85, 0.67, 13.29], [1.41, 4.58, 13.29], [1.22, 1.95, 14.36], [4.04, 3.3, 14.36], [5.24, 0.0, 15.2], [1.95, 4.13, 16.02], [3.32, 1.23, 16.12], [4.64, 3.93, 17.3], [0.62, 1.33, 17.2], [2.53, 2.71, 17.84], [3.69, 1.22, 19.47], [0.56, 5.25, 19.79], [0.74, 2.62, 19.67], [3.35, 3.91, 19.83], [2.63, 7.88, 6.74], [3.78, 5.99, 7.76], [1.49, 9.78, 7.76], [1.2, 7.15, 8.6], [4.06, 8.62, 8.6], [5.25, 5.26, 9.6], [1.96, 9.26, 10.48], [3.3, 6.51, 10.48], [4.58, 9.1, 11.53], [0.68, 6.67, 11.52], [2.63, 7.88, 12.41], [3.85, 5.93, 13.29], [1.41, 9.84, 13.29], [1.22, 7.21, 14.36], [4.04, 8.56, 14.36], [5.21, 5.27, 15.22], [1.95, 9.35, 16.02], [3.32, 6.51, 16.17], [4.64, 9.16, 17.27], [0.61, 6.55, 17.27], [2.47, 7.99, 17.88], [3.21, 6.53, 19.78], [0.89, 10.52, 19.65], [0.51, 7.93, 19.74], [3.33, 9.29, 19.8], [2.63, 13.14, 6.74], [3.78, 11.25, 7.76], [1.49, 15.04, 7.76], [1.2, 12.41, 8.6], [4.06, 13.88, 8.6], [5.25, 10.51, 9.6], [1.96, 14.52, 10.48], [3.3, 11.76, 10.48], [4.58, 14.35, 11.53], [0.68, 11.92, 11.52], [2.63, 13.14, 12.41], [3.85, 11.18, 13.29], [1.41, 15.09, 13.29], [1.22, 12.46, 14.36], [4.04, 13.81, 14.36], [5.23, 10.52, 15.22], [1.99, 14.62, 16.03], [3.32, 11.72, 16.12], [4.75, 14.45, 17.26], [0.67, 11.88, 17.21], [2.69, 13.25, 17.85], [3.77, 11.82, 19.57], [1.16, 0.01, 19.66], [1.08, 13.16, 19.72], [3.87, 14.46, 19.85], [0.51, 1.88, 38.06], [2.28, 1.87, 35.83], [1.41, 3.45, 34.75], [0.53, 1.88, 33.47], [2.29, 1.88, 32.19], [1.42, 3.45, 31.12], [0.55, 1.87, 28.84], [1.42, 3.45, 26.57], [2.29, 1.87, 25.5], [0.54, 1.87, 24.21], [1.42, 3.45, 22.93], [2.28, 1.9, 21.79], [0.51, 5.03, 38.06], [2.28, 5.03, 35.83], [1.41, 6.6, 34.75], [0.53, 5.03, 33.47], [2.29, 5.03, 32.19], [1.42, 6.6, 31.12], [0.55, 5.03, 28.84], [1.42, 6.6, 26.57], [2.29, 5.03, 25.51], [0.53, 5.03, 24.25], [1.4, 6.6, 22.96], [2.26, 5.05, 21.88], [3.14, 3.45, 38.06], [4.91, 3.45, 35.83], [4.04, 5.03, 34.75], [3.16, 3.45, 33.47], [4.91, 3.45, 32.19], [4.05, 5.03, 31.12], [3.18, 3.45, 28.84], [4.04, 5.03, 26.57], [4.91, 3.45, 25.51], [3.16, 3.45, 24.23], [4.03, 5.04, 22.97], [4.9, 3.49, 21.88], [0.51, 8.18, 38.06], [2.28, 8.18, 35.83], [1.41, 9.76, 34.75], [0.53, 8.18, 33.47], [2.29, 8.18, 32.19], [1.42, 9.76, 31.12], [0.55, 8.18, 28.84], [1.42, 9.76, 26.57], [2.28, 8.18, 25.51], [0.53, 8.18, 24.23], [1.41, 9.75, 22.92], [2.26, 8.16, 21.86], [3.14, 6.61, 38.06], [4.91, 6.6, 35.83], [4.04, 8.18, 34.75], [3.16, 6.6, 33.47], [4.91, 6.6, 32.19], [4.05, 8.18, 31.12], [3.18, 6.6, 28.84], [4.04, 8.18, 26.57], [4.91, 6.61, 25.51], [3.16, 6.61, 24.24], [4.03, 8.17, 22.94], [4.89, 6.59, 21.87], [0.51, 11.33, 38.06], [2.28, 11.33, 35.83], [1.41, 12.91, 34.75], [0.53, 11.33, 33.47], [2.29, 11.33, 32.19], [1.42, 12.91, 31.12], [0.55, 11.33, 28.84], [1.42, 12.91, 26.57], [2.28, 11.33, 25.5], [0.54, 11.33, 24.21], [1.41, 12.89, 22.91], [2.27, 11.3, 21.81], [3.14, 9.76, 38.06], [4.91, 9.76, 35.83], [4.04, 11.33, 34.75], [3.16, 9.76, 33.47], [4.91, 9.76, 32.19], [4.05, 11.33, 31.12], [3.18, 9.76, 28.84], [4.04, 11.33, 26.57], [4.91, 9.76, 25.5], [3.16, 9.76, 24.22], [4.03, 11.31, 22.92], [4.9, 9.74, 21.85], [0.51, 14.49, 38.06], [2.28, 14.49, 35.83], [1.41, 0.3, 34.75], [0.53, 14.49, 33.47], [2.29, 14.49, 32.19], [1.42, 0.3, 31.12], [0.55, 14.49, 28.84], [1.42, 0.3, 26.57], [2.28, 14.49, 25.5], [0.53, 14.49, 24.21], [1.41, 0.33, 22.89], [2.25, 14.49, 21.86], [3.14, 12.91, 38.06], [4.91, 12.91, 35.83], [4.04, 14.49, 34.75], [3.16, 12.91, 33.47], [4.91, 12.91, 32.19], [4.05, 14.49, 31.12], [3.18, 12.91, 28.84], [4.04, 14.49, 26.57], [4.91, 12.91, 25.5], [3.15, 12.91, 24.21], [4.04, 14.5, 22.92], [4.88, 12.89, 21.87], [3.14, 0.3, 38.06], [4.91, 0.3, 35.83], [4.04, 1.87, 34.75], [3.16, 0.3, 33.47], [4.91, 0.3, 32.19], [4.05, 1.87, 31.12], [3.18, 0.3, 28.84], [4.04, 1.87, 26.57], [4.91, 0.3, 25.5], [3.16, 0.3, 24.2], [4.03, 1.89, 22.9], [4.9, 0.32, 21.82]], "relaxed_positions_A": [[2.63, 2.63, 6.74], [3.78, 0.74, 7.76], [1.49, 4.53, 7.76], [1.2, 1.9, 8.6], [4.06, 3.37, 8.6], [5.25, 0.0, 9.6], [1.96, 4.01, 10.48], [3.3, 1.25, 10.48], [4.58, 3.84, 11.53], [0.68, 1.41, 11.52], [2.63, 2.63, 12.41], [3.85, 0.67, 13.29], [1.41, 4.58, 13.29], [1.22, 1.95, 14.36], [4.04, 3.3, 14.36], [5.25, 0.0, 15.2], [1.95, 4.11, 16.04], [3.32, 1.22, 16.1], [4.66, 3.89, 17.28], [0.62, 1.3, 17.23], [2.55, 2.67, 17.84], [3.71, 1.28, 19.61], [0.58, 5.26, 19.77], [0.8, 2.64, 19.72], [3.37, 3.95, 19.84], [2.63, 7.88, 6.74], [3.78, 5.99, 7.76], [1.49, 9.78, 7.76], [1.2, 7.15, 8.6], [4.06, 8.62, 8.6], [5.25, 5.26, 9.6], [1.96, 9.26, 10.48], [3.3, 6.51, 10.48], [4.58, 9.1, 11.53], [0.68, 6.67, 11.52], [2.63, 7.88, 12.41], [3.85, 5.93, 13.29], [1.41, 9.84, 13.29], [1.22, 7.21, 14.36], [4.04, 8.56, 14.36], [5.21, 5.27, 15.22], [1.94, 9.36, 16.02], [3.31, 6.5, 16.18], [4.63, 9.16, 17.27], [0.6, 6.55, 17.26], [2.46, 8.0, 17.89], [3.22, 6.55, 19.79], [0.88, 10.53, 19.7], [0.52, 7.93, 19.76], [3.34, 9.29, 19.83], [2.63, 13.14, 6.74], [3.78, 11.25, 7.76], [1.49, 15.04, 7.76], [1.2, 12.41, 8.6], [4.06, 13.88, 8.6], [5.25, 10.51, 9.6], [1.96, 14.52, 10.48], [3.3, 11.76, 10.48], [4.58, 14.35, 11.53], [0.68, 11.92, 11.52], [2.63, 13.14, 12.41], [3.85, 11.18, 13.29], [1.41, 15.09, 13.29], [1.22, 12.46, 14.36], [4.04, 13.81, 14.36], [5.23, 10.53, 15.22], [1.99, 14.61, 16.03], [3.33, 11.73, 16.14], [4.75, 14.4, 17.23], [0.67, 11.86, 17.23], [2.68, 13.26, 17.87], [3.77, 11.83, 19.6], [1.17, 0.02, 19.7], [1.12, 13.17, 19.78], [3.9, 14.47, 19.86], [0.49, 1.88, 38.09], [2.26, 1.87, 35.86], [1.39, 3.45, 34.78], [0.51, 1.88, 33.51], [2.27, 1.88, 32.22], [1.4, 3.45, 31.16], [0.53, 1.87, 28.88], [1.4, 3.45, 26.6], [2.27, 1.87, 25.53], [0.52, 1.88, 24.24], [1.39, 3.45, 22.96], [2.26, 1.89, 21.84], [0.49, 5.03, 38.09], [2.26, 5.03, 35.86], [1.39, 6.6, 34.78], [0.51, 5.03, 33.51], [2.27, 5.03, 32.22], [1.4, 6.6, 31.16], [0.53, 5.03, 28.88], [1.4, 6.6, 26.6], [2.27, 5.03, 25.54], [0.51, 5.03, 24.26], [1.39, 6.61, 22.98], [2.25, 5.04, 21.89], [3.12, 3.45, 38.09], [4.89, 3.45, 35.86], [4.02, 5.03, 34.78], [3.14, 3.45, 33.51], [4.89, 3.45, 32.22], [4.03, 5.03, 31.16], [3.16, 3.45, 28.88], [4.03, 5.03, 26.6], [4.89, 3.45, 25.53], [3.14, 3.45, 24.25], [4.02, 5.04, 22.99], [4.88, 3.48, 21.89], [0.49, 8.18, 38.09], [2.26, 8.18, 35.86], [1.39, 9.76, 34.78], [0.51, 8.18, 33.51], [2.27, 8.18, 32.22], [1.4, 9.76, 31.16], [0.53, 8.18, 28.88], [1.4, 9.76, 26.6], [2.27, 8.18, 25.53], [0.52, 8.18, 24.25], [1.4, 9.75, 22.96], [2.26, 8.17, 21.88], [3.12, 6.61, 38.09], [4.89, 6.6, 35.86], [4.02, 8.18, 34.78], [3.14, 6.61, 33.51], [4.89, 6.61, 32.22], [4.03, 8.18, 31.16], [3.16, 6.6, 28.88], [4.03, 8.18, 26.6], [4.9, 6.6, 25.54], [3.14, 6.61, 24.26], [4.02, 8.17, 22.97], [4.88, 6.59, 21.88], [0.49, 11.34, 38.09], [2.26, 11.33, 35.86], [1.39, 12.91, 34.78], [0.51, 11.33, 33.51], [2.27, 11.33, 32.22], [1.4, 12.91, 31.16], [0.53, 11.33, 28.88], [1.4, 12.91, 26.6], [2.27, 11.33, 25.53], [0.52, 11.33, 24.23], [1.39, 12.9, 22.94], [2.26, 11.29, 21.83], [3.12, 9.76, 38.09], [4.89, 9.76, 35.86], [4.02, 11.33, 34.78], [3.14, 9.76, 33.51], [4.89, 9.76, 32.22], [4.03, 11.33, 31.16], [3.16, 9.76, 28.88], [4.03, 11.33, 26.6], [4.89, 9.76, 25.53], [3.15, 9.76, 24.24], [4.02, 11.31, 22.95], [4.89, 9.74, 21.87], [0.49, 14.49, 38.09], [2.26, 14.49, 35.86], [1.39, 0.3, 34.78], [0.51, 14.49, 33.51], [2.27, 14.49, 32.22], [1.4, 0.3, 31.16], [0.53, 14.49, 28.88], [1.4, 0.3, 26.6], [2.27, 14.49, 25.53], [0.51, 14.49, 24.24], [1.4, 0.32, 22.95], [2.25, 14.5, 21.89], [3.12, 12.91, 38.09], [4.89, 12.91, 35.86], [4.02, 14.49, 34.78], [3.14, 12.91, 33.51], [4.89, 12.91, 32.22], [4.03, 14.49, 31.16], [3.16, 12.91, 28.88], [4.03, 14.49, 26.6], [4.89, 12.91, 25.53], [3.14, 12.91, 24.24], [4.02, 14.49, 22.96], [4.86, 12.9, 21.88], [3.12, 0.3, 38.09], [4.89, 0.3, 35.86], [4.02, 1.87, 34.78], [3.14, 0.3, 33.51], [4.89, 0.3, 32.22], [4.03, 1.88, 31.16], [3.16, 0.3, 28.88], [4.03, 1.87, 26.6], [4.89, 0.3, 25.53], [3.15, 0.3, 24.24], [4.02, 1.89, 22.94], [4.9, 0.31, 21.86]], "largest_force_eV_per_A": 0.015}, "notes_on_the_results": {"warnings": ["The joined cell has rearranged, moving an atom of Pd in Pd₄Se by 1.3 Å, and another search could end elsewhere."]}, "run_times": ["structure search with the learned potential PET-MAD and D3 (195 atoms): 340 s on 16 vCPUs (Intel Xeon).", "r²SCAN+rVV10 relaxation of a slab in our DFT code, 7 runs (75 to 195 atoms): 132 to 2,496 s each on 16 vCPUs (AMD EPYC, Intel Xeon).", "r²SCAN+rVV10 single point of a slab in our DFT code, 7 runs (75 to 195 atoms): 83 to 887 s each on 16 vCPUs (AMD EPYC, Intel Xeon)."]}